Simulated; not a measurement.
{"series": "ZrO2 with 2 X on cation sites and 1 anion vacancy, in a cell of 32 formula units, as a (111) film at -2% strain", "what_changes": "the element X", "about": "These values are gathered from the members' own records, and the series may have further members that aren't given here. A pair of members is compared in the methods that have both. The methods disagree on it if two put it in opposite orders, each by more than any stated margin, and it's otherwise too close to tell if one is within that margin. Signs are counted likewise. A percentage is null where the mean size is within the margin. Agreement between methods doesn't show that they're right.", "quantities": [{"quantity": "the tetragonal (P4₂/nmc) phase's energy over that of the polar phase in the film's named orientation, in meV per formula unit"}, {"quantity": "the best-oriented polar phase's energy over that of the polar phase in the film's named orientation, in meV per formula unit"}, {"quantity": "the polar phase's gap, in eV", "methods_and_checks": ["DFT, from structures that the learned potential PET-MAD proposed. Each semilocal functional has its own relaxations, and any other method is a single point on those of r²SCAN+rVV10. A film is a bulk cell, strained from its own composition's stress-free polar phase. The gap counts a defect's level. The nearest checks against measurements follow. The HSE06 gap, against a film of Hf0.5Zr0.5O2: 6% too high on 1 value (mark 10%). This met our marks."], "agreement": {"margin": 0.03, "all methods": {"on_each_pair's_order": {"agree": 25, "disagree": 0, "too_close_to_tell": 3}}, "r²SCAN against r²SCAN+rVV10": {"on_each_pair's_order": {"agree": 25, "disagree": 0, "too_close_to_tell": 3}, "mean_difference": 0.0587, "mean_absolute_difference_as_percent_of_the_mean_size": 1.5}, "PBEsol against r²SCAN+rVV10": {"on_each_pair's_order": {"agree": 25, "disagree": 0, "too_close_to_tell": 3}, "mean_difference": -0.425, "mean_absolute_difference_as_percent_of_the_mean_size": 11.0}, "HSE06 against r²SCAN+rVV10": {"on_each_pair's_order": {"agree": 25, "disagree": 0, "too_close_to_tell": 3}, "mean_difference": 1.11, "mean_absolute_difference_as_percent_of_the_mean_size": 28.8}, "LDA against r²SCAN+rVV10": {"on_each_pair's_order": {"disagree": 0, "too_close_to_tell": 3}, "mean_difference": -0.421, "mean_absolute_difference_as_percent_of_the_mean_size": 11.0}}}, {"quantity": "the barrier to uniform reversal by the tetragonal structure, in meV per formula unit"}, {"quantity": "the barrier to uniform reversal across the cation planes, in meV per formula unit"}, {"quantity": "the barrier on the lowest free path found, in meV per formula unit"}, {"quantity": "the polarisation that reverses by the tetragonal structure, in μC/cm²", "methods_and_checks": ["DFT, from structures that the learned potential PET-MAD proposed. Each semilocal functional has its own relaxations, and any other method is a single point on those of r²SCAN+rVV10. A film is a bulk cell, strained from its own composition's stress-free polar phase. The nearest checks against measurements follow, for r²SCAN+rVV10. The polarisation by the tetragonal route, against spontaneous ones inferred from Y-doped HfO2 films: 12% off on 3 values (mark 20%). This met our marks. That polarisation, against √3 times the remanent one of (111) HfO2 films with Ce, Y or Zr: 2.1 times as large on 5 values (mark 20%); the changes are 46% off; 2 of 2 go the right way. This missed our marks. A remanent value counts only the part of a film that is polar and switches."]}, {"quantity": "the polarisation that reverses across the cation planes, in μC/cm²", "methods_and_checks": ["DFT, from structures that the learned potential PET-MAD proposed. Each semilocal functional has its own relaxations, and any other method is a single point on those of r²SCAN+rVV10. A film is a bulk cell, strained from its own composition's stress-free polar phase. The nearest checks against measurements follow, for r²SCAN+rVV10. The polarisation by the tetragonal route, against spontaneous ones inferred from Y-doped HfO2 films: 12% off on 3 values (mark 20%). This met our marks. That polarisation, against √3 times the remanent one of (111) HfO2 films with Ce, Y or Zr: 2.1 times as large on 5 values (mark 20%); the changes are 46% off; 2 of 2 go the right way. This missed our marks. A remanent value counts only the part of a film that is polar and switches."]}]}